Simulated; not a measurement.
{"material": "AlAs₀.₀₆₂₅P₀.₈₇₅Sb₀.₀₆₂₅/ZnS₀.₇₅Te₀.₂₅ on GaAs(110)", "family": "junctions between semiconductors of different families", "design": {"substrate": "GaAs", "face": "110", "first": "AlAs0.0625P0.875Sb0.0625", "second": "ZnS0.75Te0.25"}, "junction": "AlAs₀.₀₆₂₅P₀.₈₇₅Sb₀.₀₆₂₅/ZnS₀.₇₅Te₀.₂₅ on GaAs(110)", "substrate": "GaAs", "face": "110", "method": "VASP. Each layer is strained to the substrate's lattice and relaxed in r²SCAN+rVV10. Its band edges are HSE06's, plus the shift that spin–orbit coupling gives the valence edge in r²SCAN. A superlattice of the two, relaxed in r²SCAN, lines them up. An alloy's conduction edge is the centre of its lowest unfolded valley. Its valence edge comes from the centre of its cell's three top levels, split again by the standard three-band formula, with its parents' calculated splitting under this strain and the cell's own strength of spin–orbit coupling.", "check_against_measurements": {"summary": "Against 14 measured junctions between families, the barrier for holes missed by 0.38 eV on average and by up to 0.75. Ten have germanium or its tin alloy as one side, six of them from one laboratory, and all ten steps came out too large in size. Only two join a III–V to a II–VI, and both came out about 0.2 eV too small. The other two, with silicon and copper chloride, came out 0.6 eV too small, and silicon-rich layers were left out of these rules after that was seen. Ten were measured on (001), where the offset depends on the interface's make-up, and all were calculated on (110). Barriers for electrons missed by 0.34 on average, their changes were no better than predicting none, and the gaps weren't scored.", "properties": {"barrier for holes": {"bar": "missed, with values 0.38 eV off on average against a bar of 0.34, though its error in a change is 0.17 where predicting no change has 0.49", "least_change_taken_as_resolved": "0.65 eV"}}, "failed": {"barrier for electrons": "an error in a change of 0.34 eV, against a bar of 0.17 and 0.33 for predicting no change"}}, "limits": "The atoms are at rest and the interfaces abrupt. Each layer is taken as coherent and uniform, whether or not it could be grown so. This method's gaps are mostly too small, by up to about 0.3 eV in cubic III–V compounds, 0.5 in cubic II–VI ones and 0.9 in ZnO, so it can close a narrow gap that is really open. Real interfaces between families mix and dope each other, which is left out. Against the centre of the top levels in cells of 256 atoms, in r²SCAN without spin–orbit coupling, an alloy's valence edge was mostly within 0.04 eV, but up to 0.12 too low in alloys of very unlike anions, whose highest, partly localised level lay up to 0.18 above it. The small cell also mixes the valleys, so the conduction edge can lie 0.3 eV above the cell's lowest level, and is then uncertain by about 0.1.", "definition": "A barrier is the step in energy that a carrier meets in passing from the first layer into the second, as the mean of the superlattice's two interfaces. For electrons it is the second layer's conduction edge less the first's, and for holes the first layer's valence edge less the second's.", "barriers_eV": {"HSE06": {"electrons": 0.047, "holes": 0.328}, "HSE06 with spin–orbit coupling": {"electrons": 0.047, "holes": 0.261}}, "alignment_as_calculated": "of type I, with both carriers in the first layer, though its smaller barrier is near enough to zero for the method's error to change the type", "first_layer": {"material": "AlAs0.0625P0.875Sb0.0625", "cell": "one special quasirandom structure of 32 atoms", "unstrained_a_by_Vegards_law_A": 5.52, "mean_strain_in_plane_percent": 2.37, "strain_along_growth_axis_percent": -1.36, "mean_tensile_stress_in_plane_GPa": 4.3, "mean_bond_lengths_A": {"Al–As": 2.462, "Al–P": 2.403, "Al–Sb": 2.593}, "band_gap_eV": {"HSE06": 1.821, "HSE06 with spin–orbit coupling": 1.787}, "HSE06_valleys_above_conduction_edge_eV": {"X": [0.0, 0.0, 0.02], "Δ": [0.15, 0.14, 0.15], "L": [0.87, 0.88, 1.18, 1.18], "Γ": [1.27]}, "splitting_of_top_two_valence_bands_from_its_parents_under_this_strain_eV": 0.228, "small_cells_own_highest_level_above_the_valence_edge_eV": 0.072, "structure_before_relaxing": {"cell_A": [[7.992, 0.0, 0.0], [0.0, 11.302, 0.0], [0.0, 0.0, 7.697]], "symbols": ["Al", "As", "Al", "P", "Al", "P", "Al", "P", "Al", "P", "Al", "P", "Al", "P", "Al", "Sb", "Al", "P", "Al", "P", "Al", "P", "Al", "P", "Al", "P", "Al", "P", "Al", "P", "Al", "P"], "positions_A": [[0.0, 0.0, 0.962], [0.0, 1.413, 2.887], [1.998, 2.826, 2.887], [1.998, 4.238, 0.962], [0.0, 0.0, 4.811], [0.0, 1.413, 6.735], [1.998, 2.826, 6.735], [1.998, 4.238, 4.811], [0.0, 5.651, 0.962], [0.0, 7.064, 2.887], [1.998, 8.476, 2.887], [1.998, 9.889, 0.962], [0.0, 5.651, 4.811], [0.0, 7.064, 6.735], [1.998, 8.476, 6.735], [1.998, 9.889, 4.811], [3.996, 0.0, 0.962], [3.996, 1.413, 2.887], [5.994, 2.826, 2.887], [5.994, 4.238, 0.962], [3.996, 0.0, 4.811], [3.996, 1.413, 6.735], [5.994, 2.826, 6.735], [5.994, 4.238, 4.811], [3.996, 5.651, 0.962], [3.996, 7.064, 2.887], [5.994, 8.476, 2.887], [5.994, 9.889, 0.962], [3.996, 5.651, 4.811], [3.996, 7.064, 6.735], [5.994, 8.476, 6.735], [5.994, 9.889, 4.811]]}, "structure_after_relaxing": {"cell_A": [[7.992, 0.0, 0.0], [0.0, 11.302, 0.0], [0.0, 0.0, 7.701]], "symbols": ["Al", "As", "Al", "P", "Al", "P", "Al", "P", "Al", "P", "Al", "P", "Al", "P", "Al", "Sb", "Al", "P", "Al", "P", "Al", "P", "Al", "P", "Al", "P", "Al", "P", "Al", "P", "Al", "P"], "positions_A": [[-0.003, -0.052, 0.924], [-0.02, 1.467, 2.86], [2.041, 2.855, 2.888], [2.005, 4.261, 0.955], [-0.142, 0.071, 4.857], [-0.023, 1.465, 6.769], [2.0, 2.82, 6.739], [2.005, 4.262, 4.821], [-0.021, 5.607, 0.962], [-0.025, 7.036, 2.867], [1.998, 8.341, 2.758], [2.006, 9.884, 0.954], [-0.001, 5.633, 4.813], [-0.025, 7.036, 6.758], [2.003, 8.333, 6.864], [2.004, 9.903, 4.816], [4.002, -0.015, 0.959], [4.02, 1.465, 2.859], [5.954, 2.882, 2.867], [5.987, 4.267, 0.955], [4.132, 0.107, 4.814], [4.019, 1.465, 6.765], [5.992, 2.846, 6.761], [5.987, 4.262, 4.821], [4.017, 5.615, 0.956], [4.02, 7.037, 2.867], [5.993, 8.462, 2.88], [5.987, 9.89, 0.956], [3.997, 5.641, 4.819], [4.021, 7.038, 6.758], [5.987, 8.454, 6.746], [5.982, 9.889, 4.819]]}}, "second_layer": {"material": "ZnS0.75Te0.25", "cell": "one special quasirandom structure of 32 atoms", "unstrained_a_by_Vegards_law_A": 5.55, "mean_strain_in_plane_percent": 1.82, "strain_along_growth_axis_percent": -1.14, "mean_tensile_stress_in_plane_GPa": 2.5, "mean_bond_lengths_A": {"Zn–S": 2.374, "Zn–Te": 2.592}, "band_gap_eV": {"HSE06": 2.196, "HSE06 with spin–orbit coupling": 2.095}, "HSE06_valleys_above_conduction_edge_eV": {"Γ": [0.0], "L": [1.08, 1.08, 1.3, 1.3], "X": [1.24, 1.25, 1.18], "Δ": [1.34, 1.36, 1.3]}, "splitting_of_top_two_valence_bands_from_its_parents_under_this_strain_eV": 0.133, "small_cells_own_highest_level_above_the_valence_edge_eV": 0.146, "structure_before_relaxing": {"cell_A": [[7.992, 0.0, 0.0], [0.0, 11.302, 0.0], [0.0, 0.0, 7.764]], "symbols": ["Zn", "S", "Zn", "S", "Zn", "S", "Zn", "S", "Zn", "S", "Zn", "S", "Zn", "Te", "Zn", "S", "Zn", "S", "Zn", "S", "Zn", "Te", "Zn", "Te", "Zn", "S", "Zn", "S", "Zn", "Te", "Zn", "S"], "positions_A": [[0.0, 0.0, 0.971], [0.0, 1.413, 2.912], [1.998, 2.826, 2.912], [1.998, 4.238, 0.971], [0.0, 0.0, 4.853], [0.0, 1.413, 6.794], [1.998, 2.826, 6.794], [1.998, 4.238, 4.853], [0.0, 5.651, 0.971], [0.0, 7.064, 2.912], [1.998, 8.476, 2.912], [1.998, 9.889, 0.971], [0.0, 5.651, 4.853], [0.0, 7.064, 6.794], [1.998, 8.476, 6.794], [1.998, 9.889, 4.853], [3.996, 0.0, 0.971], [3.996, 1.413, 2.912], [5.994, 2.826, 2.912], [5.994, 4.238, 0.971], [3.996, 0.0, 4.853], [3.996, 1.413, 6.794], [5.994, 2.826, 6.794], [5.994, 4.238, 4.853], [3.996, 5.651, 0.971], [3.996, 7.064, 2.912], [5.994, 8.476, 2.912], [5.994, 9.889, 0.971], [3.996, 5.651, 4.853], [3.996, 7.064, 6.794], [5.994, 8.476, 6.794], [5.994, 9.889, 4.853]]}, "structure_after_relaxing": {"cell_A": [[7.992, 0.0, 0.0], [0.0, 11.302, 0.0], [0.0, 0.0, 7.759]], "symbols": ["Zn", "S", "Zn", "S", "Zn", "S", "Zn", "S", "Zn", "S", "Zn", "S", "Zn", "Te", "Zn", "S", "Zn", "S", "Zn", "S", "Zn", "Te", "Zn", "Te", "Zn", "S", "Zn", "S", "Zn", "Te", "Zn", "S"], "positions_A": [[0.021, -0.003, 1.002], [0.022, 1.384, 2.89], [1.988, 2.734, 2.897], [1.969, 4.207, 1.045], [0.012, 0.027, 4.82], [0.039, 1.376, 6.816], [1.86, 2.929, 6.803], [1.971, 4.196, 4.776], [-0.007, 5.537, 1.128], [0.025, 7.123, 2.866], [1.979, 8.461, 2.892], [1.965, 9.949, 1.062], [0.151, 5.67, 4.666], [0.019, 7.116, 6.808], [1.991, 8.777, 6.81], [1.976, 9.948, 4.77], [3.977, -0.146, 1.117], [3.962, 1.374, 2.881], [5.984, 2.6, 2.795], [6.013, 4.198, 1.064], [4.002, -0.109, 4.687], [3.976, 1.388, 6.804], [6.158, 2.792, 6.957], [6.009, 4.213, 4.801], [3.988, 5.52, 1.111], [3.971, 7.115, 2.88], [6.018, 8.433, 2.902], [6.022, 9.943, 1.047], [3.834, 5.647, 4.705], [3.976, 7.13, 6.818], [6.001, 8.748, 6.774], [6.029, 9.951, 4.756]]}}, "superlattice_before_relaxing": {"cell_A": [[7.992, 0.0, 0.0], [0.0, 11.302, 0.0], [0.0, 0.0, 30.919]], "symbols": ["Al", "As", "Al", "P", "Al", "P", "Al", "P", "Al", "P", "Al", "P", "Al", "P", "Al", "Sb", "Al", "P", "Al", "P", "Al", "P", "Al", "P", "Al", "P", "Al", "P", "Al", "P", "Al", "P", "Al", "As", "Al", "P", "Al", "P", "Al", "P", "Al", "P", "Al", "P", "Al", "P", "Al", "Sb", "Al", "P", "Al", "P", "Al", "P", "Al", "P", "Al", "P", "Al", "P", "Al", "P", "Al", "P", "Zn", "S", "Zn", "S", "Zn", "S", "Zn", "S", "Zn", "S", "Zn", "S", "Zn", "Te", "Zn", "S", "Zn", "S", "Zn", "S", "Zn", "Te", "Zn", "Te", "Zn", "S", "Zn", "S", "Zn", "Te", "Zn", "S", "Zn", "S", "Zn", "S", "Zn", "S", "Zn", "S", "Zn", "S", "Zn", "S", "Zn", "Te", "Zn", "S", "Zn", "S", "Zn", "S", "Zn", "Te", "Zn", "Te", "Zn", "S", "Zn", "S", "Zn", "Te", "Zn", "S"], "positions_A": [[7.988, 11.25, 0.924], [7.972, 1.467, 2.86], [2.041, 2.855, 2.888], [2.005, 4.261, 0.955], [7.85, 0.071, 4.857], [7.968, 1.465, 6.769], [2.0, 2.82, 6.739], [2.005, 4.262, 4.821], [7.971, 5.607, 0.962], [7.967, 7.036, 2.867], [1.998, 8.341, 2.758], [2.006, 9.884, 0.954], [7.991, 5.633, 4.813], [7.967, 7.036, 6.758], [2.003, 8.333, 6.864], [2.004, 9.903, 4.816], [4.002, 11.287, 0.959], [4.02, 1.465, 2.859], [5.954, 2.882, 2.867], [5.987, 4.267, 0.955], [4.132, 0.107, 4.814], [4.019, 1.465, 6.765], [5.992, 2.846, 6.761], [5.987, 4.262, 4.821], [4.017, 5.615, 0.956], [4.02, 7.037, 2.867], [5.993, 8.462, 2.88], [5.987, 9.89, 0.956], [3.997, 5.641, 4.819], [4.021, 7.038, 6.758], [5.987, 8.454, 6.746], [5.982, 9.889, 4.819], [7.988, 11.25, 8.624], [7.972, 1.467, 10.561], [2.041, 2.855, 10.589], [2.005, 4.261, 8.656], [7.85, 0.071, 12.557], [7.968, 1.465, 14.47], [2.0, 2.82, 14.439], [2.005, 4.262, 12.522], [7.971, 5.607, 8.663], [7.967, 7.036, 10.568], [1.998, 8.341, 10.458], [2.006, 9.884, 8.655], [7.991, 5.633, 12.513], [7.967, 7.036, 14.458], [2.003, 8.333, 14.564], [2.004, 9.903, 12.516], [4.002, 11.287, 8.66], [4.02, 1.465, 10.56], [5.954, 2.882, 10.567], [5.987, 4.267, 8.655], [4.132, 0.107, 12.514], [4.019, 1.465, 14.466], [5.992, 2.846, 14.461], [5.987, 4.262, 12.522], [4.017, 5.615, 8.657], [4.02, 7.037, 10.568], [5.993, 8.462, 10.58], [5.987, 9.89, 8.657], [3.997, 5.641, 12.52], [4.021, 7.038, 14.458], [5.987, 8.454, 14.447], [5.982, 9.889, 12.52], [0.021, 11.299, 16.403], [0.022, 1.384, 18.291], [1.988, 2.734, 18.298], [1.969, 4.207, 16.446], [0.012, 0.027, 20.221], [0.039, 1.376, 22.217], [1.86, 2.929, 22.204], [1.971, 4.196, 20.177], [7.984, 5.537, 16.529], [0.025, 7.123, 18.267], [1.979, 8.461, 18.293], [1.965, 9.949, 16.463], [0.151, 5.67, 20.067], [0.019, 7.116, 22.209], [1.991, 8.777, 22.211], [1.976, 9.948, 20.171], [3.977, 11.156, 16.518], [3.962, 1.374, 18.282], [5.984, 2.6, 18.196], [6.013, 4.198, 16.465], [4.002, 11.193, 20.088], [3.976, 1.388, 22.205], [6.158, 2.792, 22.358], [6.009, 4.213, 20.202], [3.988, 5.52, 16.512], [3.971, 7.115, 18.281], [6.018, 8.433, 18.303], [6.022, 9.943, 16.448], [3.834, 5.647, 20.106], [3.976, 7.13, 22.219], [6.001, 8.748, 22.175], [6.029, 9.951, 20.157], [0.021, 11.299, 24.163], [0.022, 1.384, 26.05], [1.988, 2.734, 26.057], [1.969, 4.207, 24.205], [0.012, 0.027, 27.98], [0.039, 1.376, 29.977], [1.86, 2.929, 29.963], [1.971, 4.196, 27.936], [7.984, 5.537, 24.288], [0.025, 7.123, 26.027], [1.979, 8.461, 26.052], [1.965, 9.949, 24.223], [0.151, 5.67, 27.826], [0.019, 7.116, 29.968], [1.991, 8.777, 29.97], [1.976, 9.948, 27.93], [3.977, 11.156, 24.277], [3.962, 1.374, 26.041], [5.984, 2.6, 25.955], [6.013, 4.198, 24.224], [4.002, 11.193, 27.847], [3.976, 1.388, 29.965], [6.158, 2.792, 30.118], [6.009, 4.213, 27.962], [3.988, 5.52, 24.271], [3.971, 7.115, 26.041], [6.018, 8.433, 26.062], [6.022, 9.943, 24.207], [3.834, 5.647, 27.865], [3.976, 7.13, 29.978], [6.001, 8.748, 29.934], [6.029, 9.951, 27.916]]}, "superlattice_after_relaxing": {"cell_A": [[7.992, 0.0, 0.0], [0.0, 11.302, 0.0], [0.0, 0.0, 30.919]], "symbols": ["Al", "As", "Al", "P", "Al", "P", "Al", "P", "Al", "P", "Al", "P", "Al", "P", "Al", "Sb", "Al", "P", "Al", "P", "Al", "P", "Al", "P", "Al", "P", "Al", "P", "Al", "P", "Al", "P", "Al", "As", "Al", "P", "Al", "P", "Al", "P", "Al", "P", "Al", "P", "Al", "P", "Al", "Sb", "Al", "P", "Al", "P", "Al", "P", "Al", "P", "Al", "P", "Al", "P", "Al", "P", "Al", "P", "Zn", "S", "Zn", "S", "Zn", "S", "Zn", "S", "Zn", "S", "Zn", "S", "Zn", "Te", "Zn", "S", "Zn", "S", "Zn", "S", "Zn", "Te", "Zn", "Te", "Zn", "S", "Zn", "S", "Zn", "Te", "Zn", "S", "Zn", "S", "Zn", "S", "Zn", "S", "Zn", "S", "Zn", "S", "Zn", "S", "Zn", "Te", "Zn", "S", "Zn", "S", "Zn", "S", "Zn", "Te", "Zn", "Te", "Zn", "S", "Zn", "S", "Zn", "Te", "Zn", "S"], "positions_A": [[8.005, 11.325, 0.989], [7.976, 1.55, 2.905], [2.043, 2.914, 2.959], [1.989, 4.28, 1.016], [7.861, 0.122, 4.889], [7.977, 1.525, 6.805], [2.006, 2.887, 6.798], [2.013, 4.335, 4.886], [7.989, 5.588, 1.153], [7.972, 7.101, 2.959], [1.996, 8.388, 2.754], [1.992, 9.987, 1.0], [8.0, 5.701, 4.899], [7.976, 7.112, 6.826], [2.01, 8.409, 6.915], [2.017, 9.95, 4.835], [3.996, 11.259, 1.207], [4.031, 1.552, 2.975], [5.966, 2.959, 2.962], [6.015, 4.283, 1.033], [4.14, 0.166, 4.897], [4.024, 1.532, 6.832], [6.0, 2.91, 6.827], [5.994, 4.341, 4.906], [4.011, 5.569, 1.097], [4.029, 7.095, 2.914], [6.011, 8.525, 2.915], [6.013, 9.991, 1.034], [4.003, 5.717, 4.885], [4.026, 7.113, 6.818], [5.995, 8.524, 6.805], [5.989, 9.946, 4.871], [7.994, 11.321, 8.671], [7.976, 1.531, 10.611], [2.044, 2.922, 10.648], [2.009, 4.328, 8.715], [7.852, 0.142, 12.616], [7.964, 1.529, 14.525], [1.997, 2.844, 14.455], [2.006, 4.337, 12.582], [7.978, 5.677, 8.72], [7.972, 7.112, 10.612], [2.001, 8.418, 10.529], [2.011, 9.955, 8.715], [7.993, 5.709, 12.549], [7.962, 7.082, 14.488], [2.0, 8.338, 14.626], [2.007, 9.969, 12.614], [4.007, 11.355, 8.716], [4.023, 1.534, 10.602], [5.959, 2.947, 10.624], [5.995, 4.336, 8.716], [4.134, 0.18, 12.549], [4.022, 1.534, 14.477], [5.993, 2.887, 14.465], [5.989, 4.342, 12.569], [4.021, 5.685, 8.711], [4.023, 7.111, 10.615], [5.998, 8.533, 10.64], [5.993, 9.961, 8.716], [3.998, 5.719, 12.566], [4.023, 7.078, 14.512], [5.988, 8.471, 14.48], [5.984, 9.958, 12.59], [0.013, 11.259, 16.287], [0.017, 1.283, 18.248], [1.975, 2.661, 18.237], [1.992, 4.177, 16.38], [-0.015, -0.04, 20.186], [0.023, 1.303, 22.176], [1.851, 2.845, 22.137], [1.959, 4.115, 20.11], [7.968, 5.6, 16.294], [0.023, 7.053, 18.19], [1.981, 8.401, 18.302], [1.997, 9.824, 16.41], [0.142, 5.599, 19.992], [0.004, 7.035, 22.148], [1.981, 8.691, 22.154], [1.957, 9.89, 20.138], [3.979, 11.256, 16.225], [3.949, 1.282, 18.17], [5.977, 2.515, 18.11], [5.987, 4.172, 16.379], [3.985, 11.133, 20.003], [3.966, 1.309, 22.14], [6.142, 2.721, 22.295], [6.006, 4.126, 20.118], [4.005, 5.606, 16.328], [3.962, 7.05, 18.233], [6.002, 8.359, 18.287], [5.989, 9.828, 16.37], [3.829, 5.554, 20.026], [3.961, 7.037, 22.15], [5.979, 8.663, 22.13], [6.007, 9.88, 20.114], [0.011, 11.219, 24.118], [0.015, 1.311, 26.002], [1.978, 2.665, 26.005], [1.956, 4.126, 24.143], [0.013, -0.06, 27.918], [0.04, 1.31, 29.94], [1.867, 2.948, 29.988], [1.969, 4.117, 27.883], [7.974, 5.465, 24.24], [0.018, 7.042, 25.991], [1.976, 8.375, 25.981], [1.96, 9.869, 24.159], [0.151, 5.593, 27.803], [0.035, 7.113, 29.917], [2.021, 8.821, 29.923], [1.983, 9.885, 27.833], [3.97, 11.088, 24.229], [3.96, 1.307, 25.998], [5.98, 2.536, 25.905], [6.004, 4.122, 24.163], [4.011, 11.124, 27.804], [3.981, 1.36, 29.922], [6.17, 2.794, 30.163], [6.021, 4.124, 27.928], [3.975, 5.439, 24.209], [3.97, 7.028, 25.987], [6.012, 8.363, 26.02], [6.011, 9.864, 24.155], [3.844, 5.544, 27.804], [3.98, 7.104, 29.881], [5.994, 8.769, 29.956], [6.029, 9.879, 27.866]]}, "run_times": ["r²SCAN+rVV10 relaxation of a strained layer in VASP, 2 runs (32 atoms): 1,929 to 2,288 s each on 16 vCPUs (AMD EPYC, Intel Xeon).", "r²SCAN and HSE06 levels of a strained layer in VASP, 2 runs (32 atoms): 809 to 1,436 s each on 16 vCPUs (AMD EPYC).", "r²SCAN levels of a strained layer, without and with spin–orbit coupling, in VASP, 2 runs (32 atoms): 412 to 878 s each on 16 vCPUs (AMD EPYC).", "r²SCAN relaxation of the superlattice in VASP (128 atoms): 3,087 s on 60 vCPUs (Intel Xeon)."]}